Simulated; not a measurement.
{"step": "TaI5* → TaI4* + I*", "face": "ε-TaN(10-11)", "about": "Part of a network of reactions for the thermal atomic layer deposition of TaN on itself. The slab was cut from the crystal at rev-vdW-DF2's lattice (a = 5.210, c = 2.913 Å), and is 9.2 Å thick, with its lowest 58% of atoms held and N outermost. In rev-vdW-DF2 it had the lowest surface energy of 12 endings with the film's own formula, of 4 low-index faces that aren't polar, each in its smallest cell. In rev-vdW-DF2's tests of this slab with Cl, CO and an adatom, a finer k-mesh than the energies' moved an energy of adsorption by up to 0.02 eV (0.7%), a wider cell (where the site was the same) by 0.006 eV (0.3%), and more held layers by 0.03 eV (1.1%), where the percentages are of those energies' mean size. Vibrations are taken on a rigid slab, so by the reduced mass the stretch of a bond to one of its N, other than H's, can be a quarter or more too low. The film is taken to be this form of the crystal, though it may grow in another, or be amorphous.", "method": "Plane-wave PAW DFT in our DFT code. rev-vdW-DF2 made the structures and vibrations, from starts that learned potentials proposed, and r²SCAN+rVV10, optB88-vdW and RPBE are single points on those structures. optB88-vdW is close kin to rev-vdW-DF2, so their agreement shows little, and RPBE has no dispersion, so it binds large fragments too weakly. A star marks what is adsorbed. Each fragment is alone in its cell on a clean face, where a film that grows is crowded and rough. Energies are electronic, with no zero-point energy unless they say so. The slab is Ta48N48, with its lowest 56 atoms held, in a cell of 1.12 nm² by 27.5 Å, with a dipole correction. Its k-mesh is 2×2 shifted for structures and 3×3 shifted for energies, which are extrapolated from a Gaussian smearing of 0.2 eV. Each energy had a search for lower electronic states. rev-vdW-DF2's also tested for a magnet, and the other methods have spin only where it found one. Wavenumbers are with the slab held still, so by the reduced mass the stretch of a bond to one of its atoms is too low, by up to about half where that atom is much the lighter. Reactants and products are each at their lowest found, and apart, from runs that aren't among those timed here. For a metal complex that any cycle doses, a whole silane, H2, O2, O3 and N2O, that is only among the forms in which it lands from the gas. Free molecules and solids were relaxed in rev-vdW-DF2 too, in cells and meshes of their own, and each method has one cutoff for them and the slab. Atoms count as bonded within 1.22 times the sum of their covalent radii plus 0.1 Å, and hollows of different stacking aren't told apart.", "search": "The learned potential PET-MAD began 18 scans and 40 guesses with the bonds half made, and refined the lowest, which it also tried at 24 other places. Another learned potential climbed from 32 copies of the lowest tops. DFT tried 1 of the lowest paths, and a lower one may exist. Moves between sites and conformers are taken to be faster than the step. One calculator jumped between all these structures, which is the likely cause of any warning on its trajectory's energy.", "known_errors": ["Against 15 barriers of small molecules on Ru, Rh, Ir and NiAl, derived from measurements (three are those of functionals that match molecular beams, one of them RPBE), the mean absolute error was 0.41 eV (46% of the mean size) in rev-vdW-DF2, 0.50 (55%) in r²SCAN+rVV10, 0.35 (39%) in optB88-vdW and 0.16 (18%) in RPBE. On average rev-vdW-DF2 put the 7 from the gas 0.56 eV (77%) too low, the 5 splittings on the surface 0.29 eV (31%) too low and the 3 recombinations 0.28 eV (22%) too high. In rev-vdW-DF2, 29 differences between them of over 0.2 eV (0.87 on average) were 58% off, and 86% had the right sign. So rev-vdW-DF2 missed our pass mark (0.2 eV and 25%, with differences under 50% off and 85% right in sign). RPBE met it. Trends between faces are barely tested. No measured case had a halogen, a precursor or a large ligand, or was on Mo or a silicide.", "In all 26 whole reactions that were checked against tabulated enthalpies (of metal halides, carbonyls and RuO₄), all four methods put the way from the gaseous precursor to the film too far uphill, by a mean 1.6 to 1.9 eV a molecule (47% to 57% of the mean size). Their spread doesn't show this error, and how it's shared among the steps is unknown.", "A random 162 steps were searched again on PET-MAD alone, about three times as hard and from another seed. In rev-vdW-DF2 its top was over 0.1 eV lower (about 14% of a typical barrier) in 24, and that much higher in 11. Only 10 of the lower ones were converged saddles that lead to the products, and those were at most 0.5 eV lower.", "As a test of the program alone, VASP made r²SCAN+rVV10 single points on the same structures for 1099 steps of smaller fragments without spin. Its barriers differed from our DFT code's by a mean 0.004 eV (0.6% of their mean size), and by at most 0.03."], "outcome": "On the lowest proposed path DFT found no saddle, and its start relaxed straight to the products. The top is no stationary point: DFT relaxed it with its reacting coordinates held where PET-MAD's path was highest, and with springs on any other bond within the adsorbate that was about to part. Its distances from the slab were held too, as a first relaxation slid away from that point or was otherwise unsound.", "in_rev-vdW-DF2": {"apart": {"TaI4*": "Ta to 1 N and 3 Ta; I to 2 Ta (×2); I to 1 Ta", "I*": "I to 2 Ta"}, "along_the_path": {"top": {"eV_against_the_top_on_the_structures_mesh": 0.0, "parting_Ta1–I3_Å": 3.06, "bonded": "I to 1 Ta (×2)"}, "after": {"eV_against_the_top_on_the_structures_mesh": -5.35, "parting_Ta1–I3_Å": 5.31, "bonded": "Ta to 2 N and 5 Ta; I to 2 Ta (×3); I to 1 Ta"}}, "at_the_top": {"bonds_to_the_slab_Å": {"I3–Ta(s)": [2.87], "I4–Ta(s)": [3.16]}, "own_bonds_Å": {"Ta1–I2": 2.65, "Ta1–I3": 3.06, "Ta1–I4": 2.7, "Ta1–I5": 2.66, "Ta1–I6": 2.65}, "bader_charge_e": -0.56, "bader_charges_e": {"Ta1": 1.52, "I2": -0.38, "I3": -0.5, "I4": -0.44, "I5": -0.37, "I6": -0.39}, "work_function_eV": {"clean": 4.28, "with_it": 4.65}, "d_band_centre_of_the_bonded_atoms_when_clean_eV": 0.88, "moment_of_the_cell_μB": 0.91, "largest_move_of_a_slab_atom_Å": 0.06, "wavenumbers_cm-1": "5i 8 10 18 22 29 33 52 54 61 66 74 81 113 142 184 189 207", "structure_Å": "Ta1 0.00 0.00 3.95; I2 -0.66 -2.12 5.39; I3 -1.90 -1.32 1.94; I4 2.04 -0.20 2.19; I5 1.65 1.09 5.73; I6 -1.54 2.15 3.72; Ta(s) -1.87 0.16 -0.52; Ta(s) 1.30 0.10 -0.86"}}, "notes": ["TaI5* has no energy, as it relaxed to TaI2* + 3 I*.", "Past the top further bonds part, to give TaI3* + 2 I*, so the path doesn't end at the equation's products, and any backward rate follows only from detailed balance."], "doubts": ["Some of these results are doubtful; see the notes after them."], "notes_on_the_results": {"doubts": ["On PET-MAD the molecule broke as it landed in 111 of 112 tries, so it probably also has a faster way to split than this one."]}, "run_times": ["a search for a fragment's poses with the learned potential PET-MAD (102 atoms): 1,020 s on 16 vCPUs (AMD EPYC).", "a search for a step's saddles with the learned potential PET-MAD (102 atoms): 1,841 s on 16 vCPUs (Intel Xeon).", "rev-vdW-DF2 search for a saddle and its ends in our DFT code, with the learned potential PET-MAD choosing the steps (102 atoms): 7,532 s on 16 vCPUs (Intel Xeon).", "rev-vdW-DF2 relaxation of a slab in our DFT code (96 atoms): 72 s on 16 vCPUs (AMD EPYC).", "rev-vdW-DF2 single point on a slab in our DFT code, with a search for lower electronic states, 2 runs (96 atoms): 88 to 674 s each on 16 vCPUs (AMD EPYC, Intel Xeon).", "r²SCAN+rVV10 single point on a slab in our DFT code, with a search for lower electronic states (96 atoms): 280 s on 16 vCPUs (AMD EPYC).", "optB88-vdW single point on a slab in our DFT code, with a search for lower electronic states (96 atoms): 127 s on 16 vCPUs (Intel Xeon).", "RPBE single point on a slab in our DFT code, with a search for lower electronic states (96 atoms): 103 s on 16 vCPUs (Intel Xeon).", "searches for saddles and their ends with a learned potential, and not DFT (102 atoms): 61 s on one shared H100.", "rev-vdW-DF2 relaxation of a held top in our DFT code, with the learned potential PET-MAD choosing the steps (102 atoms): 708 s on 16 vCPUs (Intel Xeon).", "rev-vdW-DF2 single point on a slab in our DFT code, with a search for lower electronic states (102 atoms): 808 s on 32 vCPUs (Intel Xeon).", "r²SCAN+rVV10 single point on a slab in our DFT code, with a search for lower electronic states (102 atoms): 3,675 s on 32 vCPUs (Intel Xeon).", "optB88-vdW single point on a slab in our DFT code, with a search for lower electronic states (102 atoms): 400 s on 32 vCPUs (AMD EPYC).", "RPBE single point on a slab in our DFT code, with a search for lower electronic states (102 atoms): 413 s on 32 vCPUs (AMD EPYC).", "rev-vdW-DF2 force constants of an adsorbate by finite differences in our DFT code (102 atoms): 3,240 s on 16 vCPUs (Intel Xeon)."]}